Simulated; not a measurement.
{"fragment": "BOC(CH3)(CHC(CH3)(O))", "formula": "BC5H7O2", "face": "Rh(111)", "about": "Part of a network of reactions for the thermal atomic layer deposition of Rh on itself. The slab was cut from the crystal at rev-vdW-DF2's lattice (a = 3.811 Å), and is 6.6 Å thick, with its lowest 50% of atoms held. In rev-vdW-DF2's tests of this slab with Cl, CO and an adatom, a finer k-mesh than the energies' moved an energy of adsorption by up to 0.01 eV (0.6%), a wider cell (where the site was the same) by 0.04 eV (2.1%), and more held layers by 0.06 eV (3.0%), where the percentages are of those energies' mean size. The clean slab has no moment in rev-vdW-DF2, but r²SCAN+rVV10 has a magnetic state that is 3 meV an atom lower, which isn't used.", "method": "Plane-wave PAW DFT. rev-vdW-DF2 made the structures and vibrations, from starts that learned potentials proposed, and r²SCAN+rVV10, optB88-vdW and RPBE are single points on those structures. optB88-vdW is close kin to rev-vdW-DF2, so their agreement shows little, and RPBE has no dispersion, so it binds large fragments too weakly. A star marks what is adsorbed. Each fragment is alone in its cell on a clean face, where a film that grows is crowded and rough. Energies are electronic, with no zero-point energy unless they say so. The slab is Rh64, with its lowest 32 atoms held, in a cell of 1.01 nm² by 25 Å, with a dipole correction. Its k-mesh is 2×2 shifted for structures and 3×3 shifted for energies, which are extrapolated from a Gaussian smearing of 0.2 eV. Each energy had a search for lower electronic states. rev-vdW-DF2's also tested for a magnet, and the other methods have spin only where it found one. Free molecules and solids were relaxed in rev-vdW-DF2 too, in cells and meshes of their own, and each method has one cutoff for them and the slab. Atoms count as bonded within 1.22 times the sum of their covalent radii plus 0.1 Å, and hollows of different stacking aren't told apart. Wavenumbers are with the slab held still, so by the reduced mass the stretch of a bond to one of its atoms is too low, by up to about half where that atom is much the lighter.", "search": "The learned potential PET-MAD relaxed 112 starts, which were made by docking it at random sites. It then tried 96 changes to the lowest. Another learned potential relaxed 144 more starts. DFT relaxed 5 of the proposed structures.", "known_errors": ["Against 9 binding energies of H, O and small molecules on Ru, Rh and Ir, derived from measurements, the mean absolute error was 0.33 eV (29% of the mean size) in rev-vdW-DF2, 0.49 (43%) in r²SCAN+rVV10, 0.33 (29%) in optB88-vdW and 0.29 (25%) in RPBE. In rev-vdW-DF2, all of them were too strong. RPBE's error is mostly that of NH₃ and two alkanes, which it binds too weakly or not at all. In rev-vdW-DF2, 7 differences between them of over 0.2 eV (0.61 on average) were 25% off, and 100% had the right sign. So rev-vdW-DF2 missed our pass mark (0.2 eV and 25%, with differences under 50% off and 85% right in sign). Trends between faces are barely tested. No measured case had a halogen, a precursor or a large ligand, or was on Mo or a compound.", "A random 75 early fragments were searched again, about three times as hard and from another seed. In rev-vdW-DF2 that found a state over 0.1 eV lower (3% of a mean formation energy) in 6 of them, by at most 0.8 eV. The larger ones among them had had about 50 to 65 starts on PET-MAD, where later ones have 112."], "first_starts_that_became_something_else_on_PET-MAD": {"cyclo[BC(CH3)(CHC(CH3)(O))O]*": 36}, "formation_energy_eV": {"reaction": "BH3(g) + 2 H2O(g) + 5 CH4(g) → BOC(CH3)(CHC(CH3)(O))* + 10 H2(g)", "rev-vdW-DF2": 1.81, "r²SCAN+rVV10": 2.04, "optB88-vdW": 1.87, "RPBE": 4.75, "range": "2.94 eV, 112% of their mean size (0.23 eV without RPBE)", "signs": "agree"}, "in_rev-vdW-DF2": {"bonded": "B to 3 Rh; C to 1 Rh (×3); O to 2 Rh", "bonds_to_the_slab_Å": {"B1–Rh(s)": [2.04, 2.11, 2.13], "C3–Rh(s)": [2.13], "C8–Rh(s)": [2.32], "C10–Rh(s)": [2.15], "O15–Rh(s)": [2.19, 2.23]}, "own_bonds_Å": {"B1–O2": 1.37, "O2–C3": 1.46, "C3–C4": 1.51, "C3–C8": 1.46, "C8–C10": 1.45, "C10–C11": 1.51, "C10–O15": 1.36}, "bader_charge_e": -0.19, "bader_charges_e": {"B1": 1.01, "O2": -1.27, "C3": 0.33, "C4": 0.03, "C8": -0.08, "C10": 0.51, "C11": 0.03, "O15": -0.98}, "work_function_eV": {"clean": 5.43, "with_it": 4.77}, "d_band_centre_of_the_bonded_atoms_when_clean_eV": -1.77, "largest_move_of_a_slab_atom_Å": 0.18, "wavenumbers_cm-1": "86 114 125 176 193 209 230 248 271 296 312 368 385 401 438 461 492 555 596 745 815 843 911 973 989 996 1032 1118 1212 1219 1225 1343 1346 1366 1399 1404 1418 1420 2889 2909 2941 2964 3023 3042 3045", "poses_and_their_eV_above_it_on_the_structures_mesh": [["B to 3 Rh; C to 1 Rh (×3); O to 2 Rh", 0.0], ["B to 3 Rh; C to 1 Rh (×2); C to 2 Rh; H to 1 Rh; O to 1 Rh", 0.08], ["B to 3 Rh; C to 1 Rh (×2); O to 1 Rh", 0.17]], "structure_Å": "B1 0.00 0.00 1.42; O2 -0.47 -0.36 2.66; C3 -1.83 -0.66 2.20; C4 -2.76 0.33 2.86; H5 -2.52 1.36 2.54; H6 -3.82 0.12 2.65; H7 -2.59 0.28 3.95; C8 -2.15 -2.09 2.19; H9 -1.37 -2.74 2.60; C10 -3.47 -2.67 2.12; C11 -3.77 -3.87 2.99; H12 -4.60 -4.46 2.57; H13 -2.89 -4.52 3.10; H14 -4.08 -3.52 3.99; O15 -4.57 -1.93 1.79; Rh(s) 1.33 -0.71 0.05; Rh(s) -0.07 1.67 0.09; Rh(s) -1.50 -0.68 0.10; Rh(s) -2.70 -3.07 0.16; Rh(s) -5.44 -3.01 0.05; Rh(s) -4.17 -0.70 0.02"}, "run_times": ["a search for a fragment's poses with the learned potential PET-MAD (79 atoms): 549 s on 16 vCPUs (AMD EPYC).", "relaxations with a learned potential, and not DFT (79 atoms): 21 s on one shared H100.", "rev-vdW-DF2 relaxation of a slab, 6 runs (64 to 79 atoms): 27 to 203 s each on 16 vCPUs (AMD EPYC).", "rev-vdW-DF2 single point on a slab, with a search for lower electronic states, 3 runs (64 to 79 atoms): 18 to 356 s each on 16 vCPUs (AMD EPYC).", "r²SCAN+rVV10 single point on a slab, with a search for lower electronic states, 2 runs (64 to 79 atoms): 101 to 287 s each on 16 vCPUs (AMD EPYC).", "optB88-vdW single point on a slab, with a search for lower electronic states, 2 runs (64 to 79 atoms): 40 to 90 s each on 16 vCPUs (AMD EPYC).", "RPBE single point on a slab, with a search for lower electronic states, 2 runs (64 to 79 atoms): 29 to 61 s each on 16 vCPUs (AMD EPYC).", "rev-vdW-DF2 force constants of an adsorbate by finite differences in the DFT code, 3 runs (79 atoms): 605 to 758 s each on 16 vCPUs (AMD EPYC)."]}